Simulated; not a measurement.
{"formula": "C14H18N6", "space_group": "P-1", "property": "Bader charges", "method": {"name": "r²SCAN+rVV10, with Bader's analysis of the density", "program": "our DFT code", "known_error": "In our tests on over 100 crystals, our DFT code's and VASP's mean charges of an element differed by 0.01 e in the median, and by about 0.3 e at most, in perchlorates, where our DFT code's match a calculation with all the electrons."}, "notes": ["Sites are numbered by element in the order of the structure's list, and are given only where an element's atoms differ by 0.05 e or more.", "A Bader charge is not an oxidation state: in a salt it's usually smaller, and in an alloy it also counts how the atoms share the space.", "Our own script averages the atoms' charges, and gives any maximum of the density on a bond between two like atoms of a non-metal or metalloid to those atoms.", "The remaining notes are on the crystal's structure and ground state.", "In a crystal of molecules, the gap in r²SCAN+rVV10 was typically 35 to 45% narrower than by G₀W₀ in our tests."], "values": {"mean_charges_e": {"C": 0.06, "H": 0.01, "N": -0.17}, "charges_of_unlike_sites_e": {"C1": 0.0, "C2": 0.02, "C3": 0.31, "C4": 0.03, "C5": 0.05, "C6": 0.01, "C7": 0.0, "N1": -0.36, "N2": -0.19, "N3": 0.05}, "mean_basin_volumes_Å3": {"C": 7.2, "H": 6.5, "N": 14.0}}, "structure": {"cell": {"a": 6.557, "b": 6.95, "c": 7.467, "alpha": 77.98, "beta": 67.3, "gamma": 78.71}, "sites": [["C", "2i", 0.0133, 0.2187, 0.1879], ["C", "2i", 0.0879, 0.1615, 0.8432], ["C", "2i", 0.1558, 0.878, 0.0884], ["C", "2i", 0.1633, 0.1019, 0.0214], ["C", "2i", 0.2275, 0.8226, 0.7481], ["C", "2i", 0.2404, 0.0444, 0.6782], ["C", "2i", 0.3056, 0.7604, 0.9224], ["H", "2i", 0.0241, 0.3773, 0.1371], ["H", "2i", 0.0706, 0.1783, 0.3119], ["H", "2i", 0.0962, 0.3207, 0.7924], ["H", "2i", 0.1948, 0.0914, 0.5482], ["H", "2i", 0.3002, 0.601, 0.9749], ["H", "2i", 0.3365, 0.1304, 0.9725], ["H", "2i", 0.3368, 0.738, 0.6305], ["H", "2i", 0.411, 0.0758, 0.637], ["H", "2i", 0.4783, 0.7882, 0.8775], ["N", "2i", 0.2397, 0.8256, 0.2556], ["N", "2i", 0.2509, 0.6513, 0.3284], ["N", "2i", 0.2698, 0.4942, 0.4083]], "relaxed_in": "r²SCAN+rVV10", "starting_structure": "a measured one from the Crystallography Open Database"}, "ground_state": {"method": "r²SCAN+rVV10", "program": "our DFT code", "energy_above_hull_meV_per_atom": 236, "magnetic_order": "none"}, "run_times": {"this_property": ["Our DFT code, r²SCAN+rVV10 single point with Bader charges (38 atoms, 144 k-points): 22 s on 16 vCPUs (AMD EPYC)."]}}